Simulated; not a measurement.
{"material": "amorphous SiO₂/largely crystalline HfO₂ with an oxide layer of 50% Ga and 50% Y", "family": "dipole layers between amorphous silica and largely crystalline hafnia", "design": {"dopant": "Ga", "codopant": "Y", "share": 50}, "added_cations_1e14_per_cm2": {"Ga": 3.63, "Y": 3.63}, "method": "Learned potentials made this structure. NEP89 quenched the two films, and PET-MAD relaxed them, and then, with every mass set to 25 u, melted the middle of the stack at 5000 K, held it at 3200 K for 4.5 ps, cooled it to 1400 K in 9 ps and then to 100 K, and relaxed it. r²SCAN at 500 eV (PAW, Γ point, dipole correction) then relaxed it for up to 12 steps, towards 0.12 eV/Å. Atoms tagged 0 stayed where the potentials put them, and those tagged 2 moved as one body. The undoped stacks' and crystalline oxides' values were calculated beforehand in the DFT code, with the same PAW files. A threshold shift is the vacuum step of a blank, which is the same stack with a layer of HfO₂, less this stack's.", "check_against_measurements": "This method missed its check: for six elements, differences between mean shifts were 0.32 V off, where 0.25 was allowed and predicting no change gives 0.44. That supports a large change's direction, and not its size. The other quantities are unchecked. No measured shift was compared for Ga. Measured with Y alone, in other stacks: −0.14 V for 0.1 nm of its oxide, and −0.22 V for 0.7 nm (Zheng et al., IEEE Transactions on Electron Devices, 2022).", "limits": "There is no silicon channel, gate metal or fixed charge, and the layer was put at the interface by hand. The potentials have no explicit long-range electrostatics. PET-MAD's energies favour large dipoles more than r²SCAN's do, so it probably exaggerates differences between layers. The slab's free faces can set its gap. The melt's height is fixed by an assumed volume for each oxide, which the added thickness mostly repeats.", "note": "This is one small glass. Its step scatters from glass to glass by 0.6 to 1.2 V, depending on the layer, so only the mean of many is a prediction. A state's shares are as the DFT code divides it among the atoms, and another division would give other shares.", "zero_of_the_shifts": "The blank only adds HfO₂ to HfO₂, which should shift nothing, yet its vacuum step lies 0.26 ± 0.05 V from that of the stack with no layer, for an unknown cause. So the zero of these shifts is unsure by about that much, and those from the blank were mostly more negative than the measured ones. This layer's mean shift is negative from the blank and positive from the stack with no layer, so the calculation doesn't show which way it moves a threshold.", "threshold_shift_of_all_cells_V": {"mean": -0.249, "standard_error": 0.071, "cells": 126, "mean_from_the_stack_with_no_layer": 0.009}, "r2SCAN": {"vacuum_step_hafnia_less_silica_eV": -1.026, "slab_gap_eV": 3.676, "highest_filled_state_shares": {"O": 0.95, "Si": 0.0, "Hf": 0.04, "Y": 0.01, "Ga": 0.0}, "lowest_empty_state_shares": {"O": 0.53, "Si": 0.02, "Hf": 0.3, "Y": 0.02, "Ga": 0.12}, "threshold_shift_V": -0.649, "largest_force_left_eV_per_angstrom": 0.112, "dopants": {"Ga": {"effective_coordination_number": 3.92, "oxygen_bond_angstrom": 1.877, "share_of_its_oxygens_on_Si": 0.27, "share_of_its_oxygens_on_Hf": 0.87}, "Y": {"effective_coordination_number": 5.29, "oxygen_bond_angstrom": 2.281, "share_of_its_oxygens_on_Si": 0.4, "share_of_its_oxygens_on_Hf": 0.65}}, "Si_O_Si_bridges": 42, "oxygens_on_one_Si": 12, "O_O_bonds": 0}, "structure_from_the_learned_potentials": {"cell_angstrom": [10.5, 10.5, 29.0], "elements": "O O O Si O O O Si Si Si O O O O Si O O O O O O O O O O Si Si O O O Si Si O Si O O Si O O O Si Si Si O Si O O Si O O O O O O O O Si O Si O O Si Si O Si O Si Si O Si O O O Hf O O Hf O O Hf O O O Hf O O Hf Hf Hf O O Hf Hf O O O Hf Hf O O O O O O O Hf O Hf Hf Hf O O O O O O O Hf O O Hf O O Hf O Hf O O O Hf Hf O Hf O O O O O O O O Hf Hf O O O O O O O Y Y O Ga Ga O Y Y O Ga O O O Ga", "tags": "10011101101011011000001010011010111000100000101001110010001011000011011122122111111212222111221121222212211112121222111122112111111121211222212111111111111111111111", "positions_angstrom": [[8.119, 9.704, 13.04], [8.244, 7.063, 5.123], [1.873, 1.411, 6.942], [4.691, 4.333, 11.964], [1.923, 4.373, 15.586], [3.128, 8.324, 11.647], [1.326, 9.439, 7.211], [6.832, 6.082, 10.892], [9.742, 2.671, 9.513], [7.905, 9.722, 8.418], [8.125, 6.448, 11.778], [9.821, 8.393, 6.401], [5.565, 7.137, 10.938], [0.438, 2.567, 10.619], [4.308, 3.884, 6.331], [1.23, 0.052, 11.618], [3.977, 3.828, 10.548], [9.495, 9.501, 8.748], [7.973, 9.884, 5.208], [5.726, 4.216, 5.608], [7.394, 2.097, 5.475], [3.8, 10.243, 7.436], [8.394, 7.322, 14.553], [7.485, 3.846, 7.524], [7.314, 5.794, 9.346], [7.238, 3.66, 5.912], [0.405, 1.994, 6.691], [9.592, 1.339, 12.54], [7.844, 4.576, 14.532], [1.698, 5.361, 7.678], [4.33, 7.292, 12.039], [2.68, 9.256, 8.059], [6.214, 4.727, 11.595], [2.728, 9.891, 11.198], [8.52, 1.788, 9.983], [7.784, 0.582, 7.537], [1.443, 4.853, 6.148], [3.001, 4.612, 5.637], [4.449, 3.297, 13.108], [8.394, 4.509, 5.133], [8.338, 4.94, 8.382], [3.43, 1.327, 7.332], [1.965, 6.646, 8.617], [0.536, 7.417, 8.674], [8.073, 0.807, 12.817], [4.382, 4.26, 7.935], [9.388, 4.245, 9.416], [0.031, 8.687, 7.804], [7.431, 8.528, 7.38], [2.515, 9.735, 9.591], [4.948, 7.616, 13.467], [6.906, 1.182, 11.769], [0.649, 3.451, 6.055], [0.347, 5.81, 5.344], [6.964, 10.207, 9.655], [4.195, 2.248, 6.244], [9.213, 5.822, 5.659], [9.158, 5.789, 7.286], [7.93, 2.994, 15.006], [9.852, 1.128, 5.811], [3.769, 0.389, 11.857], [0.607, 1.514, 11.947], [8.248, 0.815, 5.984], [3.086, 7.684, 7.998], [8.273, 8.459, 5.964], [10.147, 2.132, 8.087], [8.106, 8.962, 14.511], [4.626, 3.19, 9.198], [3.798, 1.894, 8.804], [7.001, 1.287, 10.163], [6.626, 9.221, 15.107], [1.566, 2.539, 12.765], [9.278, 1.08, 21.601], [5.355, 9.917, 22.302], [5.213, 9.007, 17.24], [4.081, 2.774, 23.5], [5.554, 6.238, 21.989], [7.378, 9.306, 19.467], [9.688, 7.988, 21.223], [9.395, 4.006, 19.378], [1.172, 10.105, 17.02], [5.179, 6.394, 19.803], [10.45, 5.098, 13.273], [2.974, 7.8, 23.246], [7.73, 7.354, 17.864], [1.186, 4.45, 21.807], [5.448, 2.704, 21.959], [7.908, 1.038, 23.138], [0.517, 6.447, 21.789], [4.028, 2.068, 15.887], [7.842, 2.681, 19.496], [8.098, 0.688, 19.229], [2.734, 4.453, 23.109], [3.535, 9.755, 23.695], [9.111, 3.896, 21.351], [7.358, 7.082, 20.929], [0.116, 2.648, 22.066], [0.921, 0.812, 18.673], [6.153, 8.186, 22.791], [7.003, 6.025, 23.487], [3.94, 4.358, 21.464], [6.468, 4.423, 21.582], [1.982, 4.676, 18.302], [8.868, 9.559, 23.1], [1.28, 8.395, 22.337], [4.851, 8.005, 15.401], [5.194, 2.522, 19.898], [2.846, 8.3, 19.904], [6.304, 3.176, 18.213], [8.129, 7.659, 22.661], [4.645, 9.561, 19.876], [9.277, 2.707, 23.619], [3.26, 7.16, 18.34], [1.603, 2.783, 23.672], [1.704, 6.209, 23.55], [1.258, 0.792, 22.131], [9.787, 9.998, 19.607], [5.95, 8.084, 18.803], [2.066, 5.988, 10.087], [1.701, 9.885, 19.973], [10.365, 9.888, 21.538], [4.008, 7.828, 21.588], [1.002, 2.182, 17.028], [2.773, 3.138, 17.023], [6.292, 0.094, 23.877], [3.512, 5.244, 19.472], [5.928, 6.455, 16.076], [7.846, 4.609, 17.917], [7.525, 1.65, 14.132], [9.182, 7.781, 19.243], [7.83, 5.988, 16.402], [9.187, 9.813, 15.36], [8.04, 4.351, 22.985], [4.5, 4.121, 17.979], [6.571, 0.976, 21.573], [9.854, 5.876, 19.841], [6.294, 1.055, 18.154], [6.802, 2.79, 23.468], [9.433, 6.084, 22.997], [3.958, 0.978, 21.624], [4.159, 6.066, 23.508], [10.385, 0.831, 15.853], [2.833, 1.174, 23.27], [4.049, 10.059, 15.004], [2.731, 7.845, 15.645], [6.91, 2.747, 16.239], [0.216, 2.478, 19.807], [0.279, 7.752, 18.2], [6.063, 2.482, 9.577], [3.732, 5.7, 12.218], [3.363, 1.496, 13.705], [1.488, 6.472, 17.002], [9.925, 5.612, 16.184], [8.753, 5.881, 13.356], [2.329, 9.652, 15.62], [9.312, 0.98, 17.681], [1.62, 4.655, 11.638], [5.718, 0.56, 16.099], [2.9, 1.503, 18.602], [0.188, 4.363, 15.037], [9.57, 2.776, 15.206], [2.142, 6.497, 20.523], [1.422, 0.424, 14.572], [4.31, 0.922, 19.604]]}, "structure_after_r2SCAN": {"cell_angstrom": [10.5, 10.5, 29.0], "elements": "O O O Si O O O Si Si Si O O O O Si O O O O O O O O O O Si Si O O O Si Si O Si O O Si O O O Si Si Si O Si O O Si O O O O O O O O Si O Si O O Si Si O Si O Si Si O Si O O O Hf O O Hf O O Hf O O O Hf O O Hf Hf Hf O O Hf Hf O O O Hf Hf O O O O O O O Hf O Hf Hf Hf O O O O O O O Hf O O Hf O O Hf O Hf O O O Hf Hf O Hf O O O O O O O O Hf Hf O O O O O O O Y Y O Ga Ga O Y Y O Ga O O O Ga", "tags": "10011101101011011000001010011010111000100000101001110010001011000011011122122111111212222111221121222212211112121222111122112111111121211222212111111111111111111111", "positions_angstrom": [[8.467, 9.862, 12.975], [8.244, 7.063, 5.123], [1.873, 1.411, 6.942], [4.895, 4.454, 11.92], [2.382, 4.599, 15.478], [3.346, 8.426, 11.671], [1.326, 9.439, 7.211], [7.025, 6.184, 10.88], [9.803, 2.688, 9.52], [7.905, 9.722, 8.418], [8.345, 6.528, 11.731], [9.821, 8.393, 6.401], [5.788, 7.263, 10.931], [0.577, 2.589, 10.535], [4.308, 3.884, 6.331], [1.402, 0.119, 11.626], [4.114, 3.904, 10.545], [9.495, 9.501, 8.748], [7.973, 9.884, 5.208], [5.726, 4.216, 5.608], [7.394, 2.097, 5.475], [3.8, 10.243, 7.436], [8.852, 7.528, 14.477], [7.485, 3.846, 7.524], [7.392, 5.88, 9.314], [7.238, 3.66, 5.912], [0.405, 1.994, 6.691], [9.825, 1.527, 12.51], [8.25, 4.758, 14.466], [1.698, 5.361, 7.678], [4.576, 7.423, 12.047], [2.68, 9.256, 8.059], [6.412, 4.814, 11.543], [2.885, 9.958, 11.172], [8.594, 1.781, 9.997], [7.784, 0.582, 7.537], [1.443, 4.853, 6.148], [3.001, 4.612, 5.637], [4.661, 3.445, 13.08], [8.394, 4.509, 5.133], [8.338, 4.94, 8.382], [3.43, 1.327, 7.332], [1.965, 6.646, 8.617], [0.536, 7.417, 8.674], [8.329, 0.962, 12.791], [4.382, 4.26, 7.935], [9.379, 4.24, 9.417], [0.031, 8.687, 7.804], [7.431, 8.528, 7.38], [2.554, 9.727, 9.595], [5.249, 7.744, 13.45], [7.059, 1.248, 11.823], [0.649, 3.451, 6.055], [0.347, 5.81, 5.344], [6.999, 10.224, 9.679], [4.195, 2.248, 6.244], [9.213, 5.822, 5.659], [9.158, 5.789, 7.286], [8.361, 3.188, 14.95], [9.852, 1.128, 5.811], [3.952, 0.49, 11.735], [0.831, 1.612, 11.887], [8.248, 0.815, 5.984], [3.086, 7.684, 7.998], [8.273, 8.459, 5.964], [10.147, 2.132, 8.087], [8.532, 9.159, 14.456], [4.664, 3.179, 9.195], [3.798, 1.894, 8.804], [7.069, 1.298, 10.202], [7.057, 9.409, 15.064], [1.83, 2.627, 12.663], [9.888, 1.418, 21.534], [5.965, 10.254, 22.235], [5.709, 9.243, 17.214], [4.691, 3.112, 23.433], [6.164, 6.575, 21.923], [8.009, 9.61, 19.38], [10.292, 8.323, 21.15], [9.967, 4.321, 19.318], [1.679, 10.36, 16.98], [5.708, 6.753, 19.722], [10.794, 5.268, 13.224], [3.584, 8.137, 23.179], [8.264, 7.62, 17.805], [1.796, 4.788, 21.74], [6.058, 3.042, 21.892], [8.518, 1.375, 23.071], [1.126, 6.784, 21.722], [4.492, 2.277, 15.789], [8.419, 2.981, 19.433], [8.684, 1.004, 19.198], [3.344, 4.791, 23.042], [4.145, 10.092, 23.628], [9.715, 4.23, 21.282], [7.948, 7.415, 20.85], [0.726, 2.986, 22.0], [1.511, 1.106, 18.598], [6.763, 8.523, 22.724], [7.613, 6.362, 23.42], [4.55, 4.695, 21.397], [7.078, 4.76, 21.516], [2.509, 4.924, 18.245], [9.478, 9.896, 23.033], [1.89, 8.732, 22.27], [5.31, 8.199, 15.379], [5.757, 2.857, 19.844], [3.506, 8.6, 19.808], [6.855, 3.461, 18.169], [8.739, 7.996, 22.594], [5.276, 9.889, 19.833], [9.887, 3.045, 23.552], [3.733, 7.388, 18.249], [2.213, 3.121, 23.605], [2.314, 6.546, 23.484], [1.868, 1.129, 22.064], [10.404, 10.337, 19.552], [6.565, 8.387, 18.753], [2.149, 6.035, 10.083], [2.328, 10.154, 19.866], [10.975, 10.225, 21.471], [4.618, 8.165, 21.521], [1.544, 2.422, 16.91], [3.301, 3.41, 16.914], [6.902, 0.432, 23.81], [4.063, 5.529, 19.377], [6.422, 6.667, 16.02], [8.362, 4.901, 17.878], [7.856, 1.842, 14.116], [9.735, 8.103, 19.183], [8.331, 6.25, 16.36], [9.615, 10.037, 15.276], [8.65, 4.688, 22.918], [5.04, 4.397, 17.888], [7.181, 1.314, 21.506], [10.446, 6.2, 19.747], [6.821, 1.326, 18.141], [7.412, 3.127, 23.401], [10.043, 6.421, 22.93], [4.568, 1.316, 21.557], [4.769, 6.403, 23.442], [10.85, 1.031, 15.806], [3.443, 1.511, 23.203], [4.509, 10.255, 14.955], [3.197, 8.041, 15.612], [7.399, 2.974, 16.223], [0.789, 2.795, 19.717], [0.686, 8.048, 17.97], [6.095, 2.456, 9.591], [3.972, 5.836, 12.178], [3.705, 1.591, 13.618], [1.952, 6.7, 16.944], [10.389, 5.794, 16.124], [9.094, 6.052, 13.289], [2.794, 9.838, 15.58], [9.846, 1.251, 17.609], [1.884, 4.73, 11.67], [6.164, 0.799, 16.071], [3.476, 1.801, 18.532], [0.626, 4.547, 14.986], [10.003, 2.956, 15.118], [2.761, 6.831, 20.484], [1.851, 0.557, 14.508], [4.908, 1.243, 19.536]]}, "run_times": ["melt and quench of 2 cells with the learned potential PET-MAD, 64 runs (164 atoms): 1,965 to 5,488 s each on 4 vCPUs (AMD EPYC, Intel Xeon).", "r²SCAN relaxation, 127 runs (164 atoms): 103 to 983 s each on 16 vCPUs (AMD EPYC, Intel Xeon).", "HSE06 single point, 4 runs (164 atoms): 441 to 606 s each on 16 vCPUs (AMD EPYC)."]}